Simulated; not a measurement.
{"formula": "Mg3CdTe4", "space_group": "P-4m2", "property": "point defect", "of": {"defect": "In on Cd's site"}, "method": {"name": "HSE06 supercell at one k-point, with the atoms held where r²SCAN+rVV10 left them after a search in PBEsol, and corrected for its size", "program": "VASP 6.6.1, with our DFT code for the band gap and the permittivities, and pydefect 0.10.1 for the correction", "known_error": "Twenty donors' levels were 0.13 eV from measured ones on average, but the eight deeper than 0.1 eV were 0.3 off and the worst 1.2."}, "notes": ["Charges from +1 to −1 were calculated, in a supercell of 48 atoms whose images lie 10.2 Å apart. There, at one mean-value k-point, away from Γ, VASP relaxed nine defect structures with PBEsol, and then, with r²SCAN+rVV10, the best at each charge that the defect held. A relaxation stops, often at its first step in the second functional, once it is predicted to gain under 4 meV more in the first or 8 meV in the second, and that gain is counted. One that runs out of steps may have up to 50 meV left. The size correction (after Kumagai and Oba) uses a static permittivity of 7.8 to 7.9 by axis.", "The remaining notes are on the crystal's structure and ground state.", "The gap in r²SCAN+rVV10 is typically 20 to 30% too narrow, by our tests.", "With spin–orbit coupling a gap in r²SCAN+rVV10 is usually too narrow, so it needn't be nearer the real one than the gap without."], "caution": "Some of these results are doubtful; see the notes after them.", "structure": {"cell": {"a": 4.571, "c": 12.894}, "sites": [["Mg", "1a", 0, 0, 0], ["Mg", "2f", 0.5, 0.5, 0.2484], ["Cd", "1d", 0, 0, 0.5], ["Te", "2g", 0, 0.5, 0.1243], ["Te", "2g", 0, 0.5, 0.6285]], "relaxed_in": "r²SCAN+rVV10", "starting_structure": "a calculated one, made by putting other elements into a structure from the Materials Project or the Crystallography Open Database and relaxing it with the learned potential PET-OMat"}, "values": {"host_band_gap_eV": 2.77, "stable_charges": null, "transition_levels": [{"charges": "+1/0", "above_valence_band_eV": null, "below_conduction_band_eV": null}, {"charges": "0/-1", "above_valence_band_eV": null, "below_conduction_band_eV": null}]}, "ground_state": {"method": "r²SCAN+rVV10", "program": "our DFT code", "energy_above_hull_meV_per_atom": 2, "magnetic_order": "none"}, "notes_on_the_results": {"notes": ["VASP then ran HSE06 on four of the defect's structures and on the perfect cell, with the atoms held. Those are the states that were stable in r²SCAN or might become so, and the hybrid hasn't tested any other charge. The valence-band top is the perfect cell's highest level, moved by r²SCAN's step from its k-point to the true top, and the gap of 2.8 eV is HSE06's by our DFT code. These values leave out spin–orbit coupling, which narrows the ground state's gap by 0.25 eV.", "As the Fermi level rises through the gap, the defect's charge seems to go from +1 to 0, then −1. (+1/0) isn't settled: at a charge of 0, the study in r²SCAN, with self-interaction taken out, traps its electron, and the hybrid binds it less than that study does, and by under 0.6 eV if at all, on a structure from that study. Whatever that state's energy, the charges +1 and −1 cross 2.22 eV above the valence-band top and 0.55 eV below the conduction-band bottom, so the donor level is at least that deep. (0/−1) isn't settled: at a charge of 0, the study in r²SCAN, with self-interaction taken out, traps its electron, and the hybrid binds it less than that study does, and by under 0.6 eV if at all, on a structure from that study. The charge of −1 may not be stable at all, since the state at a charge of 0 may lie lower.", "Counting from the valence-band top, the study from r²SCAN+rVV10's energies, in the same gap, has (+1/0) at 1.79 eV; (0/−1) unsettled at 2.53 eV. That study's energy at a charge of 0 isn't plain r²SCAN's, whose self-interaction tends to spread a carrier. The trapped electron's energy is taken from its orbital, as calculated in the same structure without that carrier. Not all of that study's levels are settled.", "At a charge of +1, it has 4 Te at 2.79 Å, where Cd had 4 Te at 2.82 Å. At a charge of −1, it has 4 Te at 3.04 to 3.69 Å, 2 Mg at 3.21 Å and 1 Cd at 3.34 Å, where Cd had 4 Te at 2.82 Å (of which 1 Te is now 4.42 Å away), and lies 2.0 Å off the site.", "With self-interaction taken out, the study in r²SCAN traps an electron 0.99 eV from the conduction-band bottom, at a charge of 0. Methods can differ by half an eV or more on such a carrier, even on one structure.", "These further numbers aren't settled. A state at a charge of 0 isn't counted, since a carrier is bound less than in r²SCAN with its self-interaction taken out. If it is counted, then by HSE06's own states, at +1, 0 and −1, (+1/0) lies 0.59 eV below the conduction-band bottom, and (0/−1) lies 0.50 eV below the conduction-band bottom.", "At a charge of −1 it has moved so far that it is really an interstitial beside a vacancy. Only the nearest neighbours are listed, so longer bonds may be left out.", "HSE06 often makes so wide a gap too narrow, by a few tenths of an eV or, in the widest, by over 2 eV, so levels may lie further from one edge or both than is given, and one just inside the true gap may be missed."]}, "run_times": {"this_property": ["Our DFT code, r²SCAN single point, 2 runs (8 atoms): 7 s (32 k-points) and 13 s (128 k-points) on 4 vCPUs (Intel Xeon).", "Our DFT code, r²SCAN single point with band energies, 3 runs (8 atoms): from 9 s (32 k-points, bands at 3 k-points) to 15 s (147 k-points, bands at 4 k-points) on 4 vCPUs, summing to 38 s.", "Our DFT code, HSE06 single point with band energies (8 atoms, 36 k-points, bands at 2 k-points): 54 s on 16 vCPUs (AMD EPYC).", "Our DFT code, r²SCAN DFPT Γ-point phonons, permittivity and Born charges with their ground state (8 atoms, 72 k-points, further k-points of its own for the field's response): 49 s on 16 vCPUs (AMD EPYC).", "pydefect, finite-size charge corrections, 16 runs: 2 to 3 s each on 4 vCPUs, summing to 37 s.", "Its runs, timed or not, include those on the perfect crystal, and the semilocal search for the defect's structures."]}}